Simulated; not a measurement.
{"formula": "C12H14Cl2N6O4", "space_group": "P-1", "property": "refractive index and optical absorption", "method": {"name": "r²SCAN+rVV10 by independent particles, moved to HSE06's gap, without excitons, local fields, phonons or spin–orbit coupling", "program": "dft", "known_error": "In our tests on three crystals of molecules or rare-gas atoms the refractive index was 6 to 9% too high, partly because their relaxed cells are denser than the measured ones."}, "notes": ["Local fields, which are strong in a molecule or a molecular ion, would lower the index most along its bonds, and can halve the birefringence, though they hardly changed a carbonate's.", "The onsets rest on HSE06's gap, which is too narrow in such crystals, and leave out excitons, which lower a real edge and so take back much of that error, or reverse it. In our two tests, that gap lay 0.3 and 0.4 eV above the measured edge of absorption.", "Coordinates of k are in the reciprocal axes of the conventional cell.", "The remaining notes are on the crystal's structure and ground state.", "In a crystal of molecules, the gap in r²SCAN+rVV10 was typically 35 to 45% narrower than by G₀W₀ in our tests."], "structure": {"cell": {"a": 8.7, "b": 9.685, "c": 10.837, "alpha": 107.14, "beta": 106.36, "gamma": 107.22}, "sites": [["C", "2i", 0.0118, 0.3124, 0.4516], ["C", "2i", 0.0588, 0.8237, 0.2924], ["C", "2i", 0.0863, 0.8577, 0.4334], ["C", "2i", 0.1443, 0.4954, 0.3522], ["C", "2i", 0.1755, 0.9207, 0.2574], ["C", "2i", 0.2115, 0.434, 0.2428], ["C", "2i", 0.2353, 0.9906, 0.5408], ["C", "2i", 0.3227, 0.0529, 0.3639], ["C", "2i", 0.3328, 0.1669, 0.7878], ["C", "2i", 0.3529, 0.0866, 0.5042], ["C", "2i", 0.3396, 0.6449, 0.8818], ["C", "2i", 0.4661, 0.3148, 0.0517], ["H", "2i", 0.0057, 0.4694, 0.3032], ["H", "2i", 0.0554, 0.2807, 0.7895], ["H", "2i", 0.1723, 0.2771, 0.6061], ["H", "2i", 0.1532, 0.8925, 0.1478], ["H", "2i", 0.1939, 0.4889, 0.1688], ["H", "2i", 0.2213, 0.6234, 0.411], ["H", "2i", 0.2464, 0.9261, 0.7083], ["H", "2i", 0.2788, 0.5373, 0.7851], ["H", "2i", 0.3487, 0.4551, 0.2909], ["H", "2i", 0.3146, 0.7403, 0.8595], ["H", "2i", 0.4146, 0.1287, 0.3372], ["H", "2i", 0.4117, 0.2966, 0.1278], ["H", "2i", 0.4408, 0.408, 0.0254], ["H", "2i", 0.4687, 0.1877, 0.5878], ["O", "2i", 0.1346, 0.7102, 0.6263], ["O", "2i", 0.3574, 0.292, 0.7747], ["O", "2i", 0.3621, 0.0324, 0.0519], ["O", "2i", 0.4339, 0.5913, 0.5737], ["N", "2i", 0.0448, 0.2421, 0.5398], ["N", "2i", 0.1626, 0.4245, 0.4539], ["N", "2i", 0.2675, 0.0218, 0.6833], ["N", "2i", 0.3139, 0.4813, 0.5667], ["N", "2i", 0.3236, 0.0255, 0.9328], ["N", "2i", 0.3724, 0.1674, 0.9249], ["Cl", "2i", 0.09, 0.2233, 0.1422], ["Cl", "2i", 0.2276, 0.605, 0.9925]], "relaxed_in": "r²SCAN+rVV10", "starting_structure": "a measured one from the Crystallography Open Database"}, "values": {"refractive_index_at_long_wavelengths": 1.73, "electronic_permittivity": 2.99, "refractive_index_at_589_nm": 1.77, "refractive_index_at_589_nm_by_polarisation": {"at 31° from a": 1.59, "at 49° from c": 1.83, "at 42° from c": 1.88}, "birefringence_at_long_wavelengths": 0.26, "birefringence_at_589_nm": 0.291, "abbe_number": 24, "onset_of_direct_absorption_at_1_per_μm_eV": 3.61, "onset_above_band_gap_eV": 0.0, "onset_of_direct_absorption_at_10_per_μm_eV": 4.94, "direct_absorption_at_589_nm_per_μm": 0, "efficiency_of_an_ideal_solar_cell_0.5_μm_thick_by_direct_absorption_percent": 0.8}, "ground_state": {"method": "r²SCAN+rVV10", "program": "dft", "energy_above_hull_meV_per_atom": 366, "magnetic_order": "none"}, "notes_on_the_results": {"notes": ["Every transition is moved up by 1.01 eV, which makes the least direct gap 3.61 eV, as in HSE06. That is also its band gap.", "The transition across r²SCAN+rVV10's least direct gap, at the zone-boundary point k = (0, 0.5, −0.5), is weak: its Kane energy 2|p|²/m is 0.05 eV, as a mean over polarisations. That is summed over the 2 transitions within about 0.03 eV of the lowest. The first transition at that point whose mean Kane energy is 1 eV or more lies 1.81 eV higher.", "Some polarisation reaches 1 per μm at 3.61 eV, and at 3.94 eV all of them do, a spread of 0.32 eV. The first polarisation lies at 33° from c and the last at 34° from a, 65° apart.", "Up to 11 eV, the mean ε₂, smoothed by 0.1 eV, has 5 peaks, of which the lowest in energy and the most prominent are 0.43 at 3.8 eV, 4.7 at 5.7 eV, 0.97 at 7.5 eV and 2.1 at 10.1 eV."]}, "run_times": {"this_property": ["HSE06 single point with band energies (76 atoms, 12 k-points, bands at 5 k-points): 40 s on 32 vCPUs (Intel Xeon).", "r²SCAN+rVV10 single point with independent-particle optics (76 atoms, 36 k-points, 314 bands, k·p interpolation between the k-points): 2.4 min on 16 vCPUs (Intel Xeon).", "r²SCAN+rVV10 single point with independent-particle optics (76 atoms, 36 k-points, 1 k-point for the optics, 106 empty bands): 95 s on 16 vCPUs (Intel Xeon).", "Together these used 85 vCPU-minutes."]}}